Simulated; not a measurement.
{"formula": "Y4GeO8", "space_group": "Pnma", "property": "point defect", "of": {"defect": "Sb on Ge's site"}, "method": {"name": "r²SCAN supercell at one k-point, searched from several starting structures in PBEsol, relaxed in VASP, given its energies by single points in our DFT code, corrected for its size, and set against HSE06's band edges", "program": "VASP 6.6.1 for the supercells' structures, with our DFT code for their energies, our DFT code for the band edges and the permittivity, and pydefect 0.10.1 for the correction", "known_error": "Twenty donors' levels were 0.15 eV from measured ones on average, but the seven deeper than 0.1 eV were 0.4 off and the worst 1.4, and localised holes were up to 0.8 eV too deep; formation energies were 0.5 eV off for Schottky and Frenkel pairs, nearly all in halides, and a like calculation of neutral oxygen vacancies was 0.8 eV off. All those tests but the oxygen vacancies' had VASP's energies for the supercells, and not our DFT code's. The cells weren't relaxed again in our DFT code, which would usually change the energies only slightly."}, "notes": ["Charges from +1 to −1 were calculated, in a supercell of 104 atoms whose images lie 8.9 Å apart. There, at one mean-value k-point, away from Γ, VASP relaxed eleven defect structures with PBEsol, and then, with r²SCAN, the best at each charge that the defect held. A relaxation stops, often at its first step in the second functional, once it is predicted to gain under 4 meV more in the first or 8 meV in the second, and that gain is counted. One that runs out of steps may have up to 50 meV left. The size correction (after Kumagai and Oba) uses a static permittivity of 11.3 to 15.3 by axis.", "The remaining notes are on the crystal's structure and ground state.", "The gap in r²SCAN is typically 20 to 30% too narrow, by our tests."], "caution": "Some of these results are doubtful; see the notes after them.", "structure": {"cell": {"a": 18.201, "b": 7.098, "c": 5.438}, "sites": [["Y", "4c", 0.0202, 0.25, 0.0251], ["Y", "4c", 0.2157, 0.25, 0.0289], ["Y", "8d", 0.0975, 0.0067, 0.531], ["Ge", "4c", 0.3205, 0.25, 0.491], ["O", "4c", 0.1215, 0.25, 0.2767], ["O", "4c", 0.1214, 0.25, 0.7764], ["O", "4c", 0.3356, 0.25, 0.8132], ["O", "4c", 0.4016, 0.25, 0.3114], ["O", "8d", 0.0095, 0.5258, 0.2575], ["O", "8d", 0.2261, 0.5557, 0.8645]], "relaxed_in": "r²SCAN", "starting_structure": "a guess, made by putting other elements into another crystal's structure, and relaxing or resizing it with learned potentials"}, "values": {"host_band_gap_eV": 5.0, "stable_charges": [1, 0, -1], "transition_levels": [{"charges": "+1/0", "above_valence_band_eV": 2.24, "below_conduction_band_eV": 2.76}, {"charges": "0/-1", "above_valence_band_eV": 2.37, "below_conduction_band_eV": 2.63, "kind": "hole localised at the defect"}], "formation_energy_with_fermi_level_at_valence_band_top_eV": {"+1": -0.32, "0": 1.92, "-1": 4.29}, "formation_energy_with_fermi_level_in_mid_gap_eV": 1.79, "growth_for_these_energies": {"favours_the_defect": "most", "chemical_potentials_from_elements_at_0_K_eV": {"Sb": 0.0, "Ge": -0.73}, "in_equilibrium_with": ["elemental Sb", "solid Y₂O₃ from the Materials Project", "solid Y₃SbO₇ from the Materials Project"]}, "unpaired_electrons": {"+1": 0, "0": 1, "-1": 0}}, "ground_state": {"method": "r²SCAN", "program": "our DFT code", "energy_above_hull_meV_per_atom": 0, "magnetic_order": "none"}, "notes_on_the_results": {"notes": ["Aligned by the mean electrostatic potential, HSE06's valence-band top lies 0.72 eV below r²SCAN's, and its conduction-band bottom 0.29 eV above r²SCAN's, whose gap is 3.99 eV with the supercell's settings. Unless it is said below, a deep level stays put while those edges move, so its depth changes by that edge's shift.", "The formation energies and levels are from single points in our DFT code with r²SCAN, at the same k-point, on the structures that VASP relaxed: the perfect cell's and the defect's at charges of +1, 0 and −1, and also as the trapped hole distorts it. The elements' energies are our DFT code's too, as the chemical potentials are. The structures, the spins, the orbitals that decide which states count and the relaxation that follows a capture are VASP's. So are r²SCAN's own gap and band edges above, and the energy by which the perfect crystal traps a carrier, which therefore compares only roughly with the energies here.", "At the level (0/−1) the hole is localised on and around one Sb (one with 4 O neighbours). Its energy is taken from the orbital that it empties, in the distorted cell with that orbital filled, since r²SCAN would spread it out, and moves with the valence-band top from r²SCAN to HSE06. In our tests holes that spread this far over their neighbours came out 0.2 to 0.3 eV too deep in a cell of the usual size.", "At a charge of +1, it has 4 O at 1.88 Å, where Ge had 4 O at 1.77 Å. At a charge of −1, it has 4 O at 2.00 to 2.23 Å, where Ge had 4 O at 1.77 Å, and lies 0.4 Å off the site. At a charge of 0 the defect has the localised hole. 26% of its orbital is on one Sb, with 52% in all on three O nearby. The Sb's 4 bonds to O, of 2.00 to 2.23 Å, shorten by between 0.05 and 0.17 Å.", "The following capture's numbers are only for information, and aren't settled, since the carrier is loosely trapped, and in GaN such a one's emission came out 0.8 eV too low. At a charge of 0 the defect can capture an electron from the conduction-band bottom, which frees 2.63 eV. The atoms then move, by 2.9 amu^½ Å in mass-weighted distance, and give 1.12 eV to phonons, so the emission peaks at 1.52 eV. Of that relaxation, 0.23 eV is the correction for the cell's size, mostly for the ions' polarisation beyond it. The motion and its forces are only those within the cell. By the forces that set off that motion, the phonons' mean energy is 62 meV, and so the Huang–Rhys factor is 18. That makes the band 0.62 eV wide at half its height in the cold, and 0.68 eV at 300 K. The two states' parabolas cross 0.51 eV up, which is the classical barrier to capture without light. Any error in HSE06's gap passes into these energies.", "By this method a hole also traps itself in the perfect crystal, by 0.85 eV, so no more than the rest of its depth binds it to the defect.", "O₂ is taken as no richer than at 1000 K and 1 bar, and all else is at 0 K. With the Fermi level less than 0.32 eV above the valence-band top, or less than 0.71 eV below the conduction-band bottom, its energy is below zero, so it would form until it had pushed the Fermi level back.", "The charge 0 is stable by only 0.07 eV, which is within this method's error, so it may not be stable at all. Only the nearest neighbours are listed, so longer bonds may be left out. HSE06 often makes so wide a gap too narrow, by a few tenths of an eV or, in the widest, by over 2 eV, so levels may lie further from one edge or both than is given, and one just inside the true gap may be missed. The edges' error also passes into the formation energies of charged states, and of those with a shallow or localised carrier."]}, "run_times": {"this_property": ["Our DFT code, r²SCAN single point (52 atoms, 16 k-points): 28 s on 4 vCPUs (Intel Xeon).", "Our DFT code, HSE06 single point with band energies (52 atoms, 12 k-points, bands at 1 k-point): 2.0 min on 32 vCPUs (AMD EPYC).", "Our DFT code, r²SCAN single point with band energies (52 atoms, 24 k-points, bands at 4 k-points): 14 s on 16 vCPUs (AMD EPYC).", "Our DFT code, r²SCAN DFPT Γ-point phonons, permittivity and Born charges with their ground state (52 atoms, 16 k-points, further k-points of its own for the field's response): 5.3 min on 16 vCPUs (Intel Xeon).", "pydefect, finite-size charge corrections, 18 runs: 2 to 7 s each on 4 vCPUs, summing to 56 s.", "Our DFT code, r²SCAN single point, 5 runs (104 atoms, 1 k-point): from 31 s (charged cell) to 2.1 min on 4 vCPUs (Intel Xeon), summing to 5.8 min.", "Our DFT code, r²SCAN single point with band energies (52 atoms, 24 k-points, bands at 12 k-points): 3.2 min on 4 vCPUs (Intel Xeon).", "Its runs, timed or not, include those on the perfect crystal, and any on an element, but not those behind its hull of competing phases."]}}